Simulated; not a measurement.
{"formula": "CsTlY2S4", "space_group": "P-6m2", "property": "relaxed structure and formation energy", "method": {"name": "r²SCAN+rVV10", "program": "our DFT code"}, "notes": ["A learned potential took the relaxation's first steps, and DFT finished it. No distortion of lower symmetry was looked for, except any that an order of spins or orbitals brings, so the crystal may be unstable against one.", "The values with spin–orbit coupling rest on a further run, with no atom moved. All the others leave it out. In our tests on six compounds, our DFT code and VASP differed by 0.01 eV per atom on average in the coupling's effect on the formation energy.", "The hull is built from a list of measured and predicted phases of these elements, in the same method. Most of those were relaxed by a learned potential and then loosely by DFT, which in a few left the potential's cell as it was.", "In our tests the cohesive energies of 22 transition metals missed by 0.4 eV per atom on average, and a compound carries its elements' errors in proportion.", "Without spin–orbit coupling, which lowers free atoms of Tl, Pb, Bi and Po, the cohesive energy is too high.", "A label such as S1 counts that element's sites, in the structure's order.", "Our list of phases has no other structure of this formula, so none was compared.", "The gap in r²SCAN+rVV10 is typically 20 to 30% too narrow, by our tests.", "With spin–orbit coupling a gap in r²SCAN+rVV10 is usually too narrow, so it needn't be nearer the real one than the gap without."], "values": {"formation_energy_eV_per_atom": -1.957, "energy_above_hull_meV_per_atom": 2, "cohesive_energy_eV_per_atom": 4.97, "band_gap_eV": 2.12, "gap_is_direct": false, "least_direct_gap_eV": 2.94, "density_g_per_cm3": 4.92, "volume_Å3_per_atom": 27.13, "magnetic_order": "none", "formation_energy_with_spin_orbit_eV_per_atom": -1.938, "band_gap_with_spin_orbit_eV": 2.0, "least_direct_gap_with_spin_orbit_eV": 2.92, "dimensions_of_bonding": 3, "is_polar": false, "nearest_neighbours_Å": {"Y–S": 2.75, "Tl–S": 3.22, "Cs–S": 3.44}, "neighbours": {"Cs": "6 S at 3.44 Å [distorted CsS₆ trigonal prism]", "Tl": "6 S at 3.22 Å [TlS₆ trigonal prism]", "Y": "6 S (3 at 2.75 and 3 at 2.76 Å) [YS₆ octahedron, angles 86 to 94°]", "S1": "3 Y at 2.75 Å and 3 Tl at 3.22 Å", "S2": "3 Y at 2.76 Å and 3 Cs at 3.44 Å"}, "lowest_mixture_of_other_formulas": [{"formula": "CsYS2", "space_group": "P6_3/mmc", "share_of_atoms": 0.5, "formation_energy_eV_per_atom": -2.181, "structure_is_by_analogy": true}, {"formula": "TlYS2", "space_group": "R-3m", "share_of_atoms": 0.5, "formation_energy_eV_per_atom": -1.736, "structure_is_from": "the Materials Project"}], "energy_above_that_mixture_meV_per_atom": 2}, "structure": {"cell": {"a": 4.025, "c": 15.469}, "sites": [["Cs", "1a", 0, 0, 0], ["Tl", "1d", "1/3", "2/3", 0.5], ["Y", "2i", "2/3", "1/3", 0.2601], ["S", "2g", 0, 0, 0.3557], ["S", "2h", "1/3", "2/3", 0.1641]], "relaxed_in": "r²SCAN+rVV10", "before_relaxation": {"source": "a calculated one from the Open Quantum Materials Database", "space_group": "P-6m2", "cell": {"a": 4.065, "c": 15.541}, "sites": [["Cs", "1a", 0, 0, 0], ["Tl", "1d", "1/3", "2/3", 0.5], ["Y", "2i", "2/3", "1/3", 0.2599], ["S", "2g", 0, 0, 0.3549], ["S", "2h", "1/3", "2/3", 0.1643]]}}, "notes_on_the_results": {"notes": ["Through its 6 S, Tl shares edges with 6 Tl and 6 Y, and corners with 6 Y. Through its 6 S, Y shares edges with 3 Tl and 6 Y, and corners with 3 Tl. That count leaves out Cs.", "The formation energy is relative to bcc Cs, hcp Tl, hcp Y (ferromagnetic in r²SCAN+rVV10, unlike the real metal; the moments lower that metal by about 40 meV per Y atom) and orthorhombic S₈.", "No moments survive from a start with parallel spins.", "The band gap is indirect, from A to M. The least direct gap lies at L."], "on_the_method": {"known_error": "On compounds with a large volume per atom in our tests, it missed measured formation enthalpies by 0.06 eV per atom and volumes by 1.7% on average. Its competing phases and elements may have used any of our builds. Put on one zero, their energies agreed within 0.13 meV per atom in nine of ten, but about one magnetic run in fifty ended in another state."}}, "run_times": {"relaxation_and_ground_state": ["The learned potential PET-MAD, first guess at the structure, which DFT may not use (8 atoms): 10 s on 4 vCPUs (Intel Xeon).", "Our DFT code, r²SCAN+rVV10 single point, 2 runs (8 atoms): 8 s (50 k-points) and 10 s (72 k-points, spin-polarised) on 4 vCPUs (AMD EPYC).", "Our DFT code, r²SCAN+rVV10 relaxation (8 atoms, 72 k-points, 5 steps): 11 s on 4 vCPUs (AMD EPYC).", "Our DFT code, r²SCAN+rVV10 relaxation (8 atoms, 243 k-points, 3 steps): 7 s on 16 vCPUs (AMD EPYC).", "Our DFT code, r²SCAN+rVV10 single point with band energies, 2 runs (8 atoms, 72 k-points): 12 s (bands at 28 k-points) and 14 s (bands at 48 k-points) on 4 vCPUs (AMD EPYC).", "Our DFT code, r²SCAN+rVV10+SOC single point with band energies, 2 runs (8 atoms, 50 k-points): 8 s (bands at 9 k-points) and 9 s (with a search for the band edges over many further k-points) on 16 vCPUs (AMD EPYC).", "Together these used 11 vCPU-minutes."]}}